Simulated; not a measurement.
{"formula": "Sc5Se4S", "space_group": "Immm", "property": "plasma frequency and Fermi velocity", "method": {"name": "r²SCAN", "program": "Our DFT code and BoltzTraP2 26.3.1", "known_error": "In our tests on 28 metals, its plasma frequencies missed the measured ones by 13% in the median and were mostly too high, most of all in the magnets Fe and FeSn, at 1.7 and 2.6 times the measured."}, "notes": ["BoltzTraP2 interpolated the bands from 3591 irreducible k-points. The sums over the Fermi surface are at 300 K, without spin–orbit coupling. The plasma frequency is Drude's, unscreened. All electrons are taken to have one mean free path λ, which isn't calculated. Correlations that make electrons heavier are left out.", "The remaining notes are on the crystal's structure and ground state.", "Another structure of this formula, one from Alexandria in space group I4/m, lies 14 meV per atom below the crystal."], "structure": {"cell": {"a": 3.816, "b": 5.415, "c": 19.179}, "sites": [["Sc", "2a", 0, 0, 0], ["Sc", "4i", 0, 0, 0.2015], ["Sc", "4i", 0, 0, 0.4091], ["Se", "4j", 0.5, 0, 0.1005], ["Se", "4j", 0.5, 0, 0.3034], ["S", "2d", 0.5, 0, 0.5]], "relaxed_in": "r²SCAN", "starting_structure": "a calculated one from the Alexandria database"}, "values": {"plasma_frequency_eV": 5.21, "rms_fermi_velocity_1e5_m_per_s": 5.86, "resistivity_times_mean_free_path_1e-16_ohm_m2": 11.2, "lowest_plasma_frequency_eV": 4.77, "highest_plasma_frequency_eV": 5.76, "resistivity_times_mean_free_path_along_best_axis_1e-16_ohm_m2": 9.68, "resistivity_times_mean_free_path_along_worst_axis_1e-16_ohm_m2": 12.4}, "ground_state": {"method": "r²SCAN", "program": "our DFT code", "energy_above_hull_meV_per_atom": 50, "magnetic_order": "none"}, "repeats": [{"of": "a sum over the Fermi surface", "report": ["Fermi surface at 300 K, on the structure that our DFT code relaxed, by BoltzTraP2 on VASP's bands in r²SCAN without spin–orbit coupling.", "The plasma frequency is 5.74 eV along b, 4.96 along a and 4.74 along c, with a root mean square of 5.16. The root-mean-square velocity is 5.78 × 10⁵ m/s. On its own k-mesh and at 300 K, this sum has 0.60 states per eV and atom at the Fermi level.", "With one mean free path for all electrons, the resistivity times that path is 9.64 × 10⁻¹⁶ Ω m² along b, 12.3 along a and 12.5 along c, with a harmonic mean of 11.3.", "Each run chooses its own uniform k-mesh, which here has 8,575 points, so part of any difference from another run may be the mesh's."], "run_times": {"this_calculation": ["BoltzTraP2, band interpolation and Boltzmann transport, 4 runs (10 atoms, 8 bands): from 6 s (76 irreducible k-points) to 12 s (1,296 irreducible k-points) on 4 vCPUs, summing to 32 s."]}}], "notes_on_the_results": {"notes": ["The plasma frequency is 5.76 eV along b, 5.06 along a and 4.77 along c, with a root mean square of 5.21. On their own k-mesh, these sums have 0.60 states per eV and atom at the Fermi level.", "The resistivity times λ is 9.68 × 10⁻¹⁶ Ω m² along b, 11.8 along a and 12.4 along c, with a harmonic mean of 11.2."]}, "run_times": {"this_property": ["Our DFT code, r²SCAN single point with band energies (10 atoms, 200 k-points, bands at 76 k-points): 25 s on 4 vCPUs (AMD EPYC).", "Our DFT code, r²SCAN single point with band energies, 9 runs (10 atoms, 200 k-points): from 15 s (bands at 320 k-points) to 60 s (bands at 1,796 k-points) on 16 vCPUs (AMD EPYC), summing to 4.4 min.", "BoltzTraP2, band interpolation and Boltzmann transport, 4 runs (10 atoms): from 9 s (8 bands, 76 irreducible k-points) to 15 s (9 bands, 1,296 irreducible k-points) on 4 vCPUs (AMD EPYC), summing to 42 s.", "BoltzTraP2, band interpolation and Boltzmann transport (10 atoms, 9 bands, 3,591 irreducible k-points): 65 s on 32 vCPUs (AMD EPYC).", "Together these used 1.8 vCPU-hours."]}}